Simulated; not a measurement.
{"formula": "Hf2MnNi9", "space_group": "P4/mmm", "property": "relaxed structure and formation energy", "method": {"name": "r²SCAN", "program": "dft", "known_error": "On magnetic metals in our tests, it missed measured formation enthalpies by 0.08 eV per atom and volumes by 2% on average. Its competing phases and elements may have used any of our builds. Put on one zero, their energies agreed within 0.13 meV per atom in nine of ten, but about one magnetic run in fifty ended in another state."}, "notes": ["A learned potential took the relaxation's first steps, and DFT finished it. No distortion of lower symmetry was looked for, except any that an order of spins or orbitals brings, so the crystal may be unstable against one.", "The values with spin–orbit coupling rest on a further run, with no atom moved and the spins started along c. All the others leave it out.", "The hull is built from a list of measured and predicted phases of these elements, in the same method. Most of those were relaxed by a learned potential and then loosely by DFT, which in a few left the potential's cell as it was.", "In our tests the cohesive energies of 22 transition metals missed by 0.4 eV per atom on average, and a compound carries its elements' errors in proportion.", "The states at the Fermi level are averaged over about 0.1 eV.", "A label such as Ni1 counts that element's sites, in the structure's order.", "The formation energy is relative to hcp Hf, antiferromagnetic δ-Mn (lower in r²SCAN than its usual form) and ferromagnetic fcc Ni.", "Our list of phases has no other structure of this formula, so none was compared.", "r²SCAN can give a metal moments that are too large, or that the real one lacks, and can choose the wrong order."], "caution": "Some of these results are doubtful; see the notes after them.", "structure": {"cell": {"a": 3.659, "c": 10.904}, "sites": [["Hf", "2g", 0, 0, 0.3277], ["Mn", "1a", 0, 0, 0], ["Ni", "1c", 0.5, 0.5, 0], ["Ni", "2e", 0, 0.5, 0.5], ["Ni", "2h", 0.5, 0.5, 0.3307], ["Ni", "4i", 0, 0.5, 0.1579]], "relaxed_in": "r²SCAN", "before_relaxation": {"source": "a calculated one from the Alexandria database", "space_group": "P4/mmm", "cell": {"a": 3.689, "c": 10.963}, "sites": [["Hf", "2g", 0, 0, 0.3269], ["Mn", "1a", 0, 0, 0], ["Ni", "1c", 0.5, 0.5, 0], ["Ni", "2e", 0, 0.5, 0.5], ["Ni", "2h", 0.5, 0.5, 0.3302], ["Ni", "4i", 0, 0.5, 0.1578]]}}, "values": {"formation_energy_eV_per_atom": -0.364, "energy_above_hull_meV_per_atom": 38, "cohesive_energy_eV_per_atom": 5.18, "band_gap_eV": 0.0, "states_at_fermi_level_per_eV_per_atom": 0.39, "unenhanced_sommerfeld_coefficient_mJ_per_K2_per_mol_of_atoms": 0.93, "density_g_per_cm3": 10.7, "volume_Å3_per_atom": 12.16, "magnetic_order": "ferromagnetic", "kind_of_order_is_decided_in_this_method": false, "net_moment_μB_per_formula_unit": 5.61, "formation_energy_with_spin_orbit_eV_per_atom": -0.368, "band_gap_with_spin_orbit_eV": 0.0, "states_at_fermi_level_with_spin_orbit_per_eV_per_atom": 0.39, "dimensions_of_bonding": 3, "is_polar": false, "nearest_neighbours_Å": {"Mn–Ni": 2.51, "Ni–Ni": 2.51, "Hf–Ni": 2.59}, "neighbours": {"Hf": "12 Ni (4 at 2.59, 4 at 2.60 and 4 at 2.62 Å) [cuboctahedron]", "Mn": "12 Ni (8 at 2.51 and 4 at 2.59 Å) [cuboctahedron]", "Ni1": "8 Ni at 2.51 Å and 4 Mn at 2.59 Å [cuboctahedron]", "Ni2": "8 Ni (4 at 2.59 and 4 at 2.60 Å) and 4 Hf at 2.62 Å [cuboctahedron]", "Ni3": "4 Hf at 2.59 Å and 8 Ni (4 at 2.60 and 4 at 2.63 Å) [cuboctahedron]", "Ni4": "2 Mn at 2.51 Å, 8 Ni (2 at 2.51, 4 at 2.59 and 2 at 2.63 Å) and 2 Hf at 2.60 Å [cuboctahedron]"}, "shortest_distances_of_other_pairs_Å": {"Hf–Mn": 3.57, "Hf–Hf": 3.66, "Mn–Mn": 3.66}, "lowest_mixture_of_other_formulas": [{"formula": "HfNi3", "space_group": "P6_3/mmc", "share_of_atoms": 0.667, "formation_energy_eV_per_atom": -0.501}, {"formula": "MnNi3", "space_group": "Pm-3m", "share_of_atoms": 0.333, "formation_energy_eV_per_atom": -0.203, "structure_is_from": "the Materials Project"}], "energy_above_that_mixture_meV_per_atom": 38}, "notes_on_the_results": {"notes": ["The relaxed crystal is itself among the listed phases, one from Alexandria.", "The magnetic order is undecided, since the lowest states are too close to rank with confidence."]}, "run_times": {"relaxation_and_ground_state": ["The learned potential PET-OMat, first guess at the structure, which DFT may not use (12 atoms): 9 s on 4 vCPUs (Intel Xeon).", "r²SCAN single point, 5 runs (12 atoms, spin-polarised): from 9 s (100 k-points) to 22 s (384 k-points, light settings) on 4 vCPUs (AMD EPYC), summing to 85 s.", "r²SCAN single point, 9 runs (spin-polarised): from 16 s (12 atoms, 588 k-points) to 75 s (48 atoms, 96 k-points, light settings) on 16 vCPUs (AMD EPYC), summing to 5.3 min.", "r²SCAN relaxation (12 atoms, 256 k-points, spin-polarised, 4 steps): 15 s on 16 vCPUs (AMD EPYC).", "r²SCAN single point with band energies (12 atoms, 784 k-points, bands at 156 k-points, spin-polarised): 35 s on 16 vCPUs (AMD EPYC).", "r²SCAN single point with density of states (12 atoms, 128 k-points, 1,024-point k-mesh for the density of states, spin-polarised): 17 s on 16 vCPUs (AMD EPYC).", "r²SCAN+SOC single point with density of states (12 atoms, 128 k-points, 1,024-point k-mesh for the density of states): 38 s on 16 vCPUs (AMD EPYC).", "Together these used 2.0 vCPU-hours."]}}